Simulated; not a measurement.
{"formula": "LaBiO2Te", "space_group": "I4mm", "property": "Seebeck coefficient against doping and temperature", "of": {"carriers": "holes"}, "method": {"name": "Boltzmann equation at a constant relaxation time, on HSE06's bands with spin–orbit coupling, as our own script fitted them to its levels and r²SCAN's", "program": "The DFT code and BoltzTraP2 26.3.1", "known_error": "In our tests on 16 doped crystals with gaps under 1 eV in r²SCAN, it missed 66 measured coefficients by 20 μV/K in the median, and nine in ten by under 70."}, "notes": ["BoltzTraP2 interpolated the bands from 436 k-points that symmetry leaves distinct, and misses further points near the edges by about 1 meV.", "Each mass is that of one parabolic band with as many holes and the same conductivity or Seebeck coefficient. Those are of the holes alone, and count the undoped crystal's own among them.", "While one sign of carrier conducts, the coefficient depends on how the relaxation time changes with energy, and not on its length. The second set of values has scattering in proportion to the density of states, which in doped crystals missed measurements by more, nearly always falling short, and sometimes had the wrong sign.", "Doping only moves the Fermi level in the static crystal's bands, which is crude at 10²¹ per cm³. Phonon drag and polarons are left out, and whether the crystal can be so doped or so heated isn't calculated.", "The remaining notes are on the crystal's structure and ground state.", "Without spin–orbit coupling, the gap in r²SCAN of a compound of Pb, Bi or Po can be far wider than the real one, as it is in PbTe and Bi₂Te₃.", "With spin–orbit coupling a gap in r²SCAN is usually too narrow, so it needn't be nearer the real one than the gap without."], "caution": "Some of these results are doubtful; see the notes after them.", "values": {"net_doping_per_cm3": [1e+18, 1e+19, 1e+20, 1e+21], "seebeck_coefficient_microvolt_per_K": {"300 K": [670, 471, 274, 91], "600 K": [737, 539, 341, 148], "900 K": [605, 571, 375, 178]}, "seebeck_coefficient_with_scattering_by_density_of_states_microvolt_per_K": {"300 K": [627, 430, 239, 68], "600 K": [708, 513, 317, 136], "900 K": [-292, 519, 366, 179]}, "seebeck_coefficient_by_axis_microvolt_per_K": {"a": {"300 K": [670, 472, 275, 92], "600 K": [738, 539, 341, 148], "900 K": [625, 572, 375, 178]}, "c": {"300 K": [615, 417, 224, 72], "600 K": [700, 503, 306, 126], "900 K": [-246, 518, 349, 158]}}, "conductivity_over_relaxation_time_1e18_per_ohm_m_s": {"300 K": [0.041, 0.41, 4.2, 42], "600 K": [0.041, 0.41, 4.1, 40], "900 K": [0.047, 0.39, 3.9, 38]}, "conductivity_over_relaxation_time_by_axis_1e18_per_ohm_m_s": {"a": {"300 K": [0.061, 0.61, 6.2, 63], "600 K": [0.061, 0.61, 6.1, 59], "900 K": [0.068, 0.58, 5.8, 56]}, "c": {"300 K": [0.002, 0.02, 0.18, 1.2], "600 K": [0.0014, 0.014, 0.13, 1.1], "900 K": [0.0031, 0.011, 0.11, 0.97]}}, "undoped_seebeck_coefficient_microvolt_per_K": {"600 K": -275, "900 K": -106}, "undoped_seebeck_coefficient_with_scattering_by_density_of_states_microvolt_per_K": {"600 K": -809, "900 K": -521}, "undoped_seebeck_coefficient_by_axis_microvolt_per_K": {"a": {"600 K": -231, "900 K": -49}, "c": {"600 K": -865, "900 K": -685}}, "undoped_conductivity_over_relaxation_time_1e18_per_ohm_m_s": {"600 K": 0.00064, "900 K": 0.029}, "undoped_conductivity_over_relaxation_time_by_axis_1e18_per_ohm_m_s": {"a": {"600 K": 0.00089, "900 K": 0.04}, "c": {"600 K": 0.00013, "900 K": 0.0078}}, "undoped_carriers_of_each_sign_per_cm3": {"600 K": 4700000000000000.0, "900 K": 2.7e+17}, "fermi_level_below_the_valence_band_top_eV": {"300 K": [-0.13, -0.07, -0.01, 0.09], "600 K": [-0.32, -0.2, -0.08, 0.08], "900 K": [-0.52, -0.34, -0.16, 0.05]}, "conductivity_mass_in_electron_masses": {"300 K": [0.68, 0.68, 0.67, 0.67], "600 K": [0.69, 0.69, 0.69, 0.71], "900 K": [0.72, 0.72, 0.72, 0.75]}, "seebeck_mass_in_electron_masses": {"300 K": [3.9, 3.9, 3.8, 3.2], "600 K": [3.3, 3.3, 3.3, 3.0], "900 K": [2.9, 2.9, 2.9, 2.6]}, "highest_power_factor_over_relaxation_time_1e10_W_per_m_K2_s": {"300 K": 43, "600 K": 88, "900 K": 120}, "doping_at_that_power_factor_per_cm3": {"300 K": 4e+20, "600 K": 8e+20, "900 K": 1e+21}, "seebeck_coefficient_at_that_power_factor_microvolt_per_K": {"300 K": 159, "600 K": 166, "900 K": 178}, "gap_of_these_bands_eV": 1.01}, "structure": {"cell": {"a": 4.068, "c": 12.886}, "sites": [["La", "2a", 0, 0, 0], ["Bi", "2a", 0, 0, 0.3128], ["O", "4b", 0, 0.5, 0.4005], ["Te", "2a", 0, 0, 0.6516]], "relaxed_in": "r²SCAN", "starting_structure": "a calculated one from the Open Quantum Materials Database"}, "ground_state": {"method": "r²SCAN", "program": "dft", "energy_above_hull_meV_per_atom": 51, "magnetic_order": "none"}, "notes_on_the_results": {"notes": ["The bands are r²SCAN's, corrected by a fit to HSE06's own levels at 55 k-points. Near the edges the fit misses a point that is left out of it by about 1 meV, on average.", "The bands have a gap of 1.01 eV, against a gap of 0.76 eV in r²SCAN with spin–orbit coupling. HSE06 places f bands only roughly, so these results would be unreliable if the narrow f bands of La lay near a band edge, which this calculation doesn't tell.", "Within 0.3 eV of their top, the valence bands have maxima at Γ (one valley) and at a point near k = (0.45, 0, 0.99) (4 valleys, in one spin–orbit branch). Here k is in the reciprocal axes of the conventional cell. Valleys with a barrier of under 15 meV between them count as one. Where the coupling parts the spins, a valley that is named for a point may lie beside it.", "The undoped crystal's own electrons and holes change the coefficient by 10 μV/K or more up to 10¹⁸ per cm³ at 900 K, and the second set's often at heavier doping and lower temperature too. Those values hang on the gap, and on giving electrons and holes the same relaxation time.", "The undoped values hang on the gap, and the coefficient above all on the assumption that electrons and holes have the same relaxation time. At 600 K they hold only for a perfect crystal, since a real one's defects can outnumber so few carriers. At 600 K the coefficient can be tens of μV/K off, since the sums count no state over 18 kT from the Fermi level. At 300 K the gap is too wide for the sums to give them.", "The values without an axis are for grains of all orientations side by side. It can conduct under 5% as well along c as it does at best, so the coefficient there is of little use, and a few carriers of the other sign can set it.", "The highest power factor is sought among the dopings of 10¹⁷ to 10²¹ per cm³ that give the coefficient the carriers' own sign, and leave the Fermi level within 0.5 eV of the gap. At 900 K it is still rising at one of those limits."]}, "run_times": {"this_property": ["r²SCAN+SOC single point with band energies, 6 runs (5 atoms, 100 k-points): from 13 s (bands at 11 k-points) to 31 s (bands at 48 k-points) on 4 vCPUs (Intel Xeon), summing to 1.9 min.", "r²SCAN+SOC single point with band energies, 3 runs (5 atoms, 100 k-points): from 15 s (bands at 127 k-points) to 33 s (bands at 145 k-points) on 16 vCPUs (Intel Xeon), summing to 63 s.", "Gaussian-process model of a hybrid's correction to the bands, 3 runs: 2 s each on 4 vCPUs (AMD EPYC), summing to 6 s.", "HSE06+SOC single point with band energies, 2 runs (5 atoms, 75 k-points, light settings): 54 s (bands at 24 k-points) and 78 s (bands at 19 k-points) on 16 vCPUs.", "BoltzTraP2, band interpolation and Boltzmann transport (5 atoms, 6 bands, 436 irreducible k-points): 22 s on 4 vCPUs (AMD EPYC).", "BoltzTraP2, band interpolation and search for valleys (5 atoms, 6 bands, 436 irreducible k-points): 19 s on 4 vCPUs (AMD EPYC).", "Together these used 63 vCPU-minutes."]}}